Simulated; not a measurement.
{"formula": "Tl3La(BO3)4", "space_group": "R32", "property": "relaxed structure and formation energy", "method": {"name": "r²SCAN", "program": "our DFT code", "known_error": "On oxides and halides in our tests, it missed measured formation enthalpies by 0.07 eV per atom and volumes by 1% on average. Its competing phases and elements may have used any of our builds. Put on one zero, their energies agreed within 0.13 meV per atom in nine of ten, but about one magnetic run in fifty ended in another state."}, "notes": ["A learned potential took the relaxation's first steps, and DFT finished it. No distortion of lower symmetry was looked for, except any that an order of spins or orbitals brings, so the crystal may be unstable against one.", "The values with spin–orbit coupling rest on a further run, with no atom moved. All the others leave it out. In our tests on six compounds, our DFT code and VASP differed by 0.01 eV per atom on average in the coupling's effect on the formation energy.", "The hull is built from a list of measured and predicted phases of these elements, in the same method. Most of those were relaxed by a learned potential and then loosely by DFT, which in a few left the potential's cell as it was.", "Without spin–orbit coupling, which lowers free atoms of Tl, Pb, Bi and Po, the cohesive energy is too high.", "A label such as B1 counts that element's sites, in the structure's order.", "Our list of phases has no other structure of this formula, so none was compared.", "The gap in r²SCAN is typically 20 to 30% too narrow, by our tests."], "values": {"formation_energy_eV_per_atom": -2.082, "energy_above_hull_meV_per_atom": 33, "cohesive_energy_eV_per_atom": 5.53, "band_gap_eV": 2.03, "gap_is_direct": false, "least_direct_gap_eV": 2.52, "density_g_per_cm3": 6.61, "volume_Å3_per_atom": 12.41, "magnetic_order": "none", "formation_energy_with_spin_orbit_eV_per_atom": -2.065, "band_gap_with_spin_orbit_eV": 2.03, "least_direct_gap_with_spin_orbit_eV": 2.54, "dimensions_of_bonding": 3, "is_polar": false, "nearest_neighbours_Å": {"B–O": 1.37, "Tl–O": 2.21, "La–O": 2.47}, "neighbours": {"Tl": "6 O (2 at 2.21, 2 at 2.25 and 2 at 2.28 Å) [TlO₆ octahedron, angles 74 to 107°]", "La": "6 O at 2.47 Å [LaO₆ trigonal prism]", "B1 and B2": "3 O at 1.37 to 1.38 Å", "O1 and O2": "1 B at 1.37 Å and 2 Tl at 2.25 to 2.28 Å", "O3": "1 B at 1.38 Å, 1 Tl at 2.21 Å and 1 La at 2.47 Å"}, "shortest_distances_of_other_pairs_Å": {"Tl–Tl": 3.62}, "lowest_mixture_of_other_formulas": [{"formula": "La4B14O27", "space_group": "C2/c", "share_of_atoms": 0.562, "formation_energy_eV_per_atom": -2.945, "structure_is_from": "the Materials Project"}, {"formula": "Tl2O3", "space_group": "Ia-3", "share_of_atoms": 0.312, "formation_energy_eV_per_atom": -0.783, "structure_is_from": "the Materials Project"}, {"formula": "TlBO3", "space_group": "R-3c", "share_of_atoms": 0.125, "formation_energy_eV_per_atom": -1.704, "structure_is_by_analogy": true}], "energy_above_that_mixture_meV_per_atom": 33}, "structure": {"cell": {"a": 10.127, "c": 8.382}, "sites": [["Tl", "9d", 0.5351, 0, 0], ["La", "3a", 0, 0, 0], ["B", "3b", 0, 0, 0.5], ["B", "9e", 0.4595, 0, 0.5], ["O", "9e", 0.5951, 0, 0.5], ["O", "9e", 0.8645, 0, 0.5], ["O", "18f", 0.0061, 0.2004, 0.1734]], "relaxed_in": "r²SCAN", "before_relaxation": {"source": "a calculated one from the Alexandria database", "space_group": "R32", "cell": {"a": 10.23, "c": 8.498}, "sites": [["Tl", "9d", 0.5337, 0, 0], ["La", "3a", 0, 0, 0], ["B", "3b", 0, 0, 0.5], ["B", "9e", 0.4611, 0, 0.5], ["O", "9e", 0.5964, 0, 0.5], ["O", "9e", 0.865, 0, 0.5], ["O", "18f", 0.0038, 0.1979, 0.1728]]}}, "notes_on_the_results": {"notes": ["Through its 6 O, Tl shares edges with 2 Tl, and corners with 2 La and 6 B. Through its 6 O, La shares corners with 6 Tl and 6 B. Through its 3 O, B1 shares corners with 6 Tl. Through its 3 O, B2 shares corners with 4 Tl and 2 La.", "The formation energy is relative to hcp Tl, double hcp La, α-rhombohedral B and O₂ molecules.", "No moments survive from a start with parallel spins.", "The band gap is indirect, from the zone-boundary point k = (0, 1, 0.5) to Γ. The least direct gap lies at Γ. Here k is in the reciprocal axes of the conventional cell."]}, "run_times": {"relaxation_and_ground_state": ["The learned potential PET-MAD, first guess at the structure, which DFT may not use (20 atoms): 14 s on 4 vCPUs (AMD EPYC).", "Our DFT code, r²SCAN single point, 3 runs (20 atoms): from 11 s (3×3×3 k-mesh) to 31 s (160 k-points) on 4 vCPUs (Intel Xeon), summing to 60 s.", "Our DFT code, r²SCAN relaxation (20 atoms, 54 k-points, 5 steps): 29 s on 4 vCPUs (Intel Xeon).", "Our DFT code, r²SCAN single point with band energies (20 atoms, 54 k-points, bands at 44 k-points): 9 s on 16 vCPUs (Intel Xeon).", "Our DFT code, r²SCAN single point with band energies (20 atoms, 54 k-points, bands at 13 k-points): 13 s on 4 vCPUs (Intel Xeon).", "Our DFT code, r²SCAN+SOC single point with band energies (20 atoms, 3×3×3 k-mesh, bands at 9 k-points): 10 s on 16 vCPUs (Intel Xeon).", "Together these used 13 vCPU-minutes."]}}